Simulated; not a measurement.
{"series": "Permittivity and gap: rutile TiO₂ with n times 2 Er for Ti and 1 O vacancy, in the lowest arrangement found, stress-free", "what_changes": "the share", "about": "These values are gathered from the members' own records, and the series may have further members that aren't given here. A pair of members is compared in the methods that have both. The methods disagree on it if two put it in opposite orders, each by more than any stated margin, and it's otherwise too close to tell if one is within that margin. Signs are counted likewise. A percentage is null where the mean size is within the margin. Agreement between methods doesn't show that they're right.", "quantities": [{"quantity": "1000 over the mean static permittivity", "methods_and_checks": [{"for": ["n = 0"], "about": "DFT in VASP at 0 K, in small ordered cells, from structures that the learned potential PET-MAD proposed. Each functional has its own relaxations. A ferroelectric cell's permittivity is that of one frozen domain. So a dopant or strain that makes it more polar can lower it here, and yet raise it at room temperature, by bringing the Curie point nearer. No such permittivity has a check against measurements. Of the checks against measurements that bear on such cells, r²SCAN+rVV10 passed 1 and missed 2, as the members' records say. Undoped rutile TiO₂ is much too soft here. Its permittivity in r²SCAN+rVV10 is about 270 along a and 440 along c, against a measured 90 and 167 at room temperature, and 115 and 251 at 4 K (Samara and Peercy). So it probably turns polar too readily with strain or dopants. In PBEsol even the stress-free crystal distorts, by its vibration at (½, ½, ¼), which the real one doesn't."}, {"for": ["n = 1 in 16 formula units, Ti₁₄Er₂O₃₁", "n = 1 in 12 formula units, Ti₁₀Er₂O₂₃", "n = 1 in 8 formula units, Ti₆Er₂O₁₅"], "about": "DFT in VASP at 0 K, in small ordered cells, from structures that the learned potential PET-MAD proposed. Each functional has its own relaxations. A ferroelectric cell's permittivity is that of one frozen domain. So a dopant or strain that makes it more polar can lower it here, and yet raise it at room temperature, by bringing the Curie point nearer. No such permittivity has a check against measurements. Of the checks against measurements that bear on such cells, r²SCAN+rVV10 passed 1 and missed 3, as the members' records say. It missed the check of changes with doping and alloying. A doped cell is one arrangement in one shape of cell, either of which can decide the sign of a change. Undoped rutile TiO₂ is much too soft here. Its permittivity in r²SCAN+rVV10 is about 270 along a and 440 along c, against a measured 90 and 167 at room temperature, and 115 and 251 at 4 K (Samara and Peercy). So it probably turns polar too readily with strain or dopants. In PBEsol even the stress-free crystal distorts, by its vibration at (½, ½, ¼), which the real one doesn't."}], "members": [{"member": "n = 0", "note": "Its own record lists a doubt.", "r²SCAN+rVV10": 3.1, "PBEsol": 2.1, "LDA": 4.1}, {"member": "n = 1 in 16 formula units, Ti₁₄Er₂O₃₁", "note": "As the cell repeats, its added Er atoms form endless rows of sites under 4.7 Å apart. By formal charges, its ions' shifts give a polarisation in µC/cm² of 11.2 in r²SCAN+rVV10, 12.6 in PBEsol and 9.7 in the LDA. Its own record lists a doubt.", "r²SCAN+rVV10": 11.0, "PBEsol": 11.0, "LDA": 10.0}, {"member": "n = 1 in 12 formula units, Ti₁₀Er₂O₂₃", "note": "As the cell repeats, its added Er atoms form endless sheets of sites under 4.7 Å apart. By formal charges, its ions' shifts give a polarisation in µC/cm² of 8.3 in r²SCAN+rVV10, 8.8 in PBEsol and 9 in the LDA. The rutile cell ends in another form in the LDA than in r²SCAN+rVV10 and PBEsol, so their values are for different structures, in which some distances differ by about 0.7 Å or more, even at one volume. Its own record lists a doubt.", "r²SCAN+rVV10": 14.1, "PBEsol": 14.7, "LDA": 18.1}, {"member": "n = 1 in 8 formula units, Ti₆Er₂O₁₅", "note": "As the cell repeats, its added Er atoms form endless sheets of sites under 4.7 Å apart. By formal charges, its ions' shifts give a polarisation in µC/cm² of 10 in r²SCAN+rVV10, 10.1 in PBEsol and 9.3 in the LDA.", "r²SCAN+rVV10": 29.4, "PBEsol": 28.6, "LDA": 30.9}], "agreement": {"margin": 0.4, "all methods": {"on_each_member's_sign": {"agree": 4, "disagree": 0}, "on_each_pair's_order": {"agree": 6, "disagree": 0}}, "PBEsol against r²SCAN+rVV10": {"on_each_member's_sign": {"agree": 4, "disagree": 0}, "on_each_pair's_order": {"agree": 6, "disagree": 0}, "mean_difference": -0.3, "mean_absolute_difference_as_percent_of_the_mean_size": 4.2, "mean_absolute_difference_in_changes_between_members_as_percent_of_their_mean_size": 6.8}, "LDA against r²SCAN+rVV10": {"on_each_member's_sign": {"agree": 4, "disagree": 0}, "on_each_pair's_order": {"agree": 6, "disagree": 0}, "mean_difference": 1.38, "mean_absolute_difference_as_percent_of_the_mean_size": 13.0, "mean_absolute_difference_in_changes_between_members_as_percent_of_their_mean_size": 18.9}}}, {"quantity": "the permittivity between fields of ±1 MV/cm along the most polarisable axis", "methods_and_checks": [{"for": ["n = 0"], "about": "DFT in VASP at 0 K, in small ordered cells, from structures that the learned potential PET-MAD proposed. Each functional has its own relaxations. Of the checks against measurements that bear on such cells, r²SCAN+rVV10 passed none and missed 1, as the members' records say."}, {"for": ["n = 1 in 16 formula units, Ti₁₄Er₂O₃₁", "n = 1 in 12 formula units, Ti₁₀Er₂O₂₃", "n = 1 in 8 formula units, Ti₆Er₂O₁₅"], "about": "DFT in VASP at 0 K, in small ordered cells, from structures that the learned potential PET-MAD proposed. Each functional has its own relaxations. Of the checks against measurements that bear on such cells, r²SCAN+rVV10 passed none and missed 1, as the members' records say. A doped cell is one arrangement in one shape of cell, either of which can decide the sign of a change."}], "members": [{"member": "n = 0", "note": "Its own record lists a doubt.", "r²SCAN+rVV10": 304.0, "PBEsol": 415.0, "LDA": 272.0}, {"member": "n = 1 in 16 formula units, Ti₁₄Er₂O₃₁", "note": "As the cell repeats, its added Er atoms form endless rows of sites under 4.7 Å apart. The field switches it in the LDA. Its own record lists a doubt.", "r²SCAN+rVV10": 194.0, "PBEsol": 207.0, "LDA": 189.0}, {"member": "n = 1 in 12 formula units, Ti₁₀Er₂O₂₃", "note": "As the cell repeats, its added Er atoms form endless sheets of sites under 4.7 Å apart. The rutile cell ends in another form in the LDA than in r²SCAN+rVV10 and PBEsol, so their values are for different structures, in which some distances differ by about 0.7 Å or more, even at one volume. Its own record lists a doubt.", "r²SCAN+rVV10": 57.2, "PBEsol": 55.0, "LDA": 129.0}, {"member": "n = 1 in 8 formula units, Ti₆Er₂O₁₅", "note": "As the cell repeats, its added Er atoms form endless sheets of sites under 4.7 Å apart.", "r²SCAN+rVV10": 41.3, "PBEsol": 42.6, "LDA": 38.1}], "agreement": {"margin": 8.2, "all methods": {"on_each_member's_sign": {"agree": 4, "disagree": 0}, "on_each_pair's_order": {"agree": 6, "disagree": 0}}, "PBEsol against r²SCAN+rVV10": {"on_each_member's_sign": {"agree": 4, "disagree": 0}, "on_each_pair's_order": {"agree": 6, "disagree": 0}, "mean_difference": 30.8, "mean_absolute_difference_as_percent_of_the_mean_size": 21.4, "mean_absolute_difference_in_changes_between_members_as_percent_of_their_mean_size": 38.0}, "LDA against r²SCAN+rVV10": {"on_each_member's_sign": {"agree": 4, "disagree": 0}, "on_each_pair's_order": {"agree": 6, "disagree": 0}, "mean_difference": 7.9, "mean_absolute_difference_as_percent_of_the_mean_size": 18.8, "mean_absolute_difference_in_changes_between_members_as_percent_of_their_mean_size": 33.9}}}, {"quantity": "the gap, in eV", "methods_and_checks": [{"for": ["n = 0"], "about": "DFT in VASP at 0 K, in small ordered cells, from structures that the learned potential PET-MAD proposed. Each functional has its own relaxations, but for the hybrids and any G₀W₀, which are on the r²SCAN+rVV10 structures. Of the checks against measurements that bear on such cells, HSE06 passed 1 and missed none, as the members' records say."}, {"for": ["n = 1 in 16 formula units, Ti₁₄Er₂O₃₁", "n = 1 in 12 formula units, Ti₁₀Er₂O₂₃", "n = 1 in 8 formula units, Ti₆Er₂O₁₅"], "about": "DFT in VASP at 0 K, in small ordered cells, from structures that the learned potential PET-MAD proposed. Each functional has its own relaxations, but for the hybrids and any G₀W₀, which are on the r²SCAN+rVV10 structures. Of the checks against measurements that bear on such cells, HSE06 passed 1 and missed none, as the members' records say. A doped cell is one arrangement in one shape of cell, either of which can decide the sign of a change."}], "members": [{"member": "n = 0", "note": "Its own record lists a doubt.", "r²SCAN+rVV10": 2.21, "PBEsol": 1.87, "LDA": 1.84, "HSE06": 3.4, "dielectric-dependent hybrid": 3.0, "G₀W₀": 3.56}, {"member": "n = 1 in 16 formula units, Ti₁₄Er₂O₃₁", "note": "As the cell repeats, its added Er atoms form endless rows of sites under 4.7 Å apart. Its own record lists a doubt.", "r²SCAN+rVV10": 2.5, "PBEsol": 2.15, "LDA": 2.11, "HSE06": 3.71, "dielectric-dependent hybrid": 3.54}, {"member": "n = 1 in 12 formula units, Ti₁₀Er₂O₂₃", "note": "As the cell repeats, its added Er atoms form endless sheets of sites under 4.7 Å apart. The rutile cell ends in another form in the LDA than in r²SCAN+rVV10 and PBEsol, so their values are for different structures, in which some distances differ by about 0.7 Å or more, even at one volume. Its own record lists a doubt.", "r²SCAN+rVV10": 2.38, "PBEsol": 2.0, "LDA": 1.99, "HSE06": 3.62, "dielectric-dependent hybrid": 3.55}, {"member": "n = 1 in 8 formula units, Ti₆Er₂O₁₅", "note": "As the cell repeats, its added Er atoms form endless sheets of sites under 4.7 Å apart.", "r²SCAN+rVV10": 2.94, "PBEsol": 2.55, "LDA": 2.52, "HSE06": 4.15, "dielectric-dependent hybrid": 4.22}], "agreement": {"margin": 0.02, "all methods": {"on_each_member's_sign": {"agree": 4, "disagree": 0}, "on_each_pair's_order": {"agree": 5, "disagree": 0, "too_close_to_tell": 1}}, "PBEsol against r²SCAN+rVV10": {"on_each_member's_sign": {"agree": 4, "disagree": 0}, "on_each_pair's_order": {"agree": 6, "disagree": 0}, "mean_difference": -0.365, "mean_absolute_difference_as_percent_of_the_mean_size": 14.6, "mean_absolute_difference_in_changes_between_members_as_percent_of_their_mean_size": 7.8}, "LDA against r²SCAN+rVV10": {"on_each_member's_sign": {"agree": 4, "disagree": 0}, "on_each_pair's_order": {"agree": 6, "disagree": 0}, "mean_difference": -0.392, "mean_absolute_difference_as_percent_of_the_mean_size": 15.7, "mean_absolute_difference_in_changes_between_members_as_percent_of_their_mean_size": 6.5}, "HSE06 against r²SCAN+rVV10": {"on_each_member's_sign": {"agree": 4, "disagree": 0}, "on_each_pair's_order": {"agree": 6, "disagree": 0}, "mean_difference": 1.21, "mean_absolute_difference_as_percent_of_the_mean_size": 48.4, "mean_absolute_difference_in_changes_between_members_as_percent_of_their_mean_size": 6.5}, "dielectric-dependent hybrid against r²SCAN+rVV10": {"on_each_member's_sign": {"agree": 4, "disagree": 0}, "on_each_pair's_order": {"agree": 5, "disagree": 0, "too_close_to_tell": 1}, "mean_difference": 1.07, "mean_absolute_difference_as_percent_of_the_mean_size": 42.7, "mean_absolute_difference_in_changes_between_members_as_percent_of_their_mean_size": 69.3}}}]}